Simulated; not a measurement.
{"formula": "SrCaPd", "space_group": "Pnma", "property": "Bader charges", "method": {"name": "r²SCAN, with Bader's analysis of the density", "program": "our DFT code", "known_error": "In our tests on over 100 crystals, our DFT code's and VASP's mean charges of an element differed by 0.01 e in the median, and by about 0.3 e at most, in perchlorates, where our DFT code's match a calculation with all the electrons."}, "notes": ["A Bader charge is not an oxidation state: in a salt it's usually smaller, and in an alloy it also counts how the atoms share the space.", "Our own script averages the atoms' charges, and gives any maximum of the density on a bond between two like atoms of a non-metal or metalloid to those atoms.", "Electrons between the atoms, as in an electride, count as an atom's unless the density has a maximum there."], "values": {"mean_charges_e": {"Sr": 1.15, "Ca": 1.22, "Pd": -2.38}, "mean_basin_volumes_Å3": {"Sr": 23.1, "Ca": 18.6, "Pd": 49.8}}, "structure": {"cell": {"a": 7.782, "b": 4.855, "c": 9.678}, "sites": [["Sr", "4c", 0.1464, 0.25, 0.0835], ["Ca", "4c", 0.0071, 0.25, 0.6541], ["Pd", "4c", 0.2321, 0.25, 0.3997]], "relaxed_in": "r²SCAN", "starting_structure": "a guess, made by putting other elements into another crystal's structure, and relaxing or resizing it with learned potentials"}, "ground_state": {"method": "r²SCAN", "program": "our DFT code", "energy_above_hull_meV_per_atom": 83, "magnetic_order": "none"}, "notes_on_the_results": {"notes": ["The remaining notes are on the crystal's structure and ground state.", "Another structure of this formula, one from Alexandria in space group P2_1/c, lies 58 meV per atom below the crystal."]}, "run_times": {"this_property": ["Our DFT code, r²SCAN single point with Bader charges (12 atoms, 240 k-points): 15 s on 16 vCPUs (AMD EPYC)."]}}